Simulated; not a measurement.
{"formula": "Mg5Rh6Ge", "space_group": "Immm", "property": "relaxed structure and formation energy", "method": {"name": "r²SCAN", "program": "dft", "known_error": "On alloys and other crystals with few anions or none in our tests, it missed measured formation enthalpies by 0.05 eV per atom and volumes by 1.5% on average. Its competing phases and elements may have used any of our builds. Put on one zero, their energies agreed within 0.13 meV per atom in nine of ten, but about one magnetic run in fifty ended in another state."}, "notes": ["A learned potential took the relaxation's first steps, and DFT finished it. No distortion of lower symmetry was looked for, except any that an order of spins or orbitals brings, so the crystal may be unstable against one.", "The hull is built from a list of measured and predicted phases of these elements, in the same method. Most of those were relaxed by a learned potential and then loosely by DFT, which in a few left the potential's cell as it was.", "In our tests the cohesive energies of 22 transition metals missed by 0.4 eV per atom on average, and a compound carries its elements' errors in proportion.", "The states at the Fermi level are averaged over about 0.1 eV.", "A label such as Mg1 counts that element's sites, in the structure's order.", "The formation energy is relative to hcp Mg, fcc Rh and diamond Ge.", "Our list of phases has no other structure of this formula, so none was compared."], "structure": {"cell": {"a": 4.336, "b": 6.152, "c": 12.989}, "sites": [["Mg", "2a", 0, 0, 0], ["Mg", "4i", 0, 0, 0.3261], ["Mg", "4j", 0.5, 0, 0.1649], ["Rh", "4h", 0, 0.2333, 0.5], ["Rh", "8l", 0, 0.2586, 0.1608], ["Ge", "2d", 0.5, 0, 0.5]], "relaxed_in": "r²SCAN", "before_relaxation": {"source": "a calculated one from the Alexandria database", "space_group": "Immm", "cell": {"a": 4.377, "b": 6.207, "c": 13.112}, "sites": [["Mg", "2a", 0, 0, 0], ["Mg", "4i", 0, 0, 0.3259], ["Mg", "4j", 0.5, 0, 0.1649], ["Rh", "4h", 0, 0.2339, 0.5], ["Rh", "8l", 0, 0.2585, 0.1608], ["Ge", "2d", 0.5, 0, 0.5]]}}, "values": {"formation_energy_eV_per_atom": -0.583, "energy_above_hull_meV_per_atom": 0, "cohesive_energy_eV_per_atom": 4.34, "band_gap_eV": 0.0, "states_at_fermi_level_per_eV_per_atom": 0.36, "unenhanced_sommerfeld_coefficient_mJ_per_K2_per_mol_of_atoms": 0.86, "density_g_per_cm3": 7.78, "volume_Å3_per_atom": 14.44, "magnetic_order": "none", "dimensions_of_bonding": 3, "is_polar": false, "nearest_neighbours_Å": {"Rh–Ge": 2.56, "Mg–Rh": 2.63}, "neighbours": {"Mg1": "8 Rh (4 at 2.63 and 4 at 2.72 Å), 4 Mg at 3.05 Å and 2 Ge at 3.08 Å", "Mg2": "8 Rh (4 at 2.63, 2 at 2.67 and 2 at 2.68 Å) and 4 Mg (2 at 3.01 and 2 at 3.08 Å)", "Mg3": "8 Rh (4 at 2.69, 2 at 2.70 and 2 at 2.71 Å) and 6 Mg (2 at 3.01, 2 at 3.05 and 2 at 3.08 Å)", "Rh1": "2 Ge at 2.60 Å, 6 Mg (2 at 2.68, 2 at 2.70 and 2 at 2.72 Å) and 5 Rh (1 at 2.87 and 4 at 3.01 Å)", "Rh2": "1 Ge at 2.56 Å, 7 Mg at 2.63 to 2.71 Å and 3 Rh (1 at 2.97 and 2 at 3.01 Å)", "Ge": "8 Rh (4 at 2.56 and 4 at 2.60 Å) and 6 Mg (2 at 3.08 and 4 at 3.13 Å)"}, "lowest_mixture_of_other_formulas": [{"formula": "Mg3Rh4Ge", "space_group": "R-3m", "share_of_atoms": 0.667, "formation_energy_eV_per_atom": -0.626, "structure_is_by_analogy": true}, {"formula": "MgRh", "space_group": "Pm-3m", "share_of_atoms": 0.333, "formation_energy_eV_per_atom": -0.467, "structure_is_from": "the Materials Project"}], "energy_above_that_mixture_meV_per_atom": -10}, "notes_on_the_results": {"notes": ["The relaxed crystal is itself among the listed phases, one from Alexandria.", "No lower state came from starting with parallel spins."]}, "run_times": {"relaxation_and_ground_state": ["The learned potential PET-MAD, first guess at the structure, which DFT may not use (12 atoms): 14 s on 4 vCPUs (AMD EPYC).", "r²SCAN single point, 4 runs (12 atoms): from 12 s (192 k-points, light settings) to 24 s (192 k-points, spin-polarised, light settings) on 4 vCPUs (AMD EPYC), summing to 73 s.", "r²SCAN single point (12 atoms, 540 k-points): 9 s on 16 vCPUs (AMD EPYC).", "r²SCAN relaxation, 2 runs (12 atoms): 10 s (240 k-points, 4 steps) and 16 s (540 k-points, 6 steps) on 16 vCPUs (AMD EPYC).", "r²SCAN single point with band energies (12 atoms, 243 k-points, bands at 220 k-points): 11 s on 16 vCPUs (AMD EPYC).", "Together these used 18 vCPU-minutes."]}}